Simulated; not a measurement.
{"formula": "BaRhSi3", "space_group": "I4mm", "property": "relaxed structure and formation energy", "method": {"name": "r²SCAN", "program": "dft", "known_error": "On alloys and other crystals with few anions or none in our tests, it missed measured formation enthalpies by 0.05 eV per atom and volumes by 1.5% on average. Its competing phases and elements may have used any of our builds. Put on one zero, their energies agreed within 0.13 meV per atom in nine of ten, but about one magnetic run in fifty ended in another state."}, "notes": ["A learned potential took the relaxation's first steps, and DFT finished it. No distortion of lower symmetry was looked for, except any that an order of spins or orbitals brings, so the crystal may be unstable against one.", "The hull is built from a list of measured and predicted phases of these elements, in the same method. Most of those were relaxed by a learned potential and then loosely by DFT, which in a few left the potential's cell as it was.", "In our tests the cohesive energies of 22 transition metals missed by 0.4 eV per atom on average, and a compound carries its elements' errors in proportion.", "The states at the Fermi level are averaged over about 0.1 eV.", "A label such as Si1 counts that element's sites, in the structure's order.", "The formation energy is relative to bcc Ba, fcc Rh and diamond Si.", "Our list of phases has no other structure of this formula, so none was compared."], "values": {"formation_energy_eV_per_atom": -0.544, "energy_above_hull_meV_per_atom": 73, "cohesive_energy_eV_per_atom": 4.84, "band_gap_eV": 0.0, "states_at_fermi_level_per_eV_per_atom": 0.35, "unenhanced_sommerfeld_coefficient_mJ_per_K2_per_mol_of_atoms": 0.81, "density_g_per_cm3": 5.56, "volume_Å3_per_atom": 19.38, "magnetic_order": "none", "dimensions_of_bonding": 3, "is_polar": true, "nearest_neighbours_Å": {"Rh–Si": 2.42, "Ba–Si": 3.26}, "neighbours": {"Ba": "12 Si (4 at 3.26, 4 at 3.32 and 4 at 3.39 Å) and 4 Rh at 3.44 Å [1 more Si at 4.05 Å]", "Rh": "5 Si (4 at 2.42 and 1 at 2.60 Å) and 4 Ba at 3.44 Å", "Si1": "1 Rh at 2.60 Å, 4 Si at 2.62 Å and 4 Ba at 3.26 Å", "Si2": "2 Rh at 2.42 Å, 2 Si at 2.62 Å and 4 Ba (2 at 3.32 and 2 at 3.39 Å) [4 more Si at 3.08 Å]"}, "lowest_mixture_of_other_formulas": [{"formula": "BaSi2", "space_group": "Pnma", "share_of_atoms": 0.525, "formation_energy_eV_per_atom": -0.456, "structure_is_from": "the Materials Project"}, {"formula": "Rh3Si4", "space_group": "Pnma", "share_of_atoms": 0.35, "formation_energy_eV_per_atom": -0.739, "structure_is_from": "the Materials Project"}, {"formula": "BaRh2Si2", "space_group": "P2_1/c", "share_of_atoms": 0.125, "formation_energy_eV_per_atom": -0.959, "structure_is_from": "the Materials Project"}], "energy_above_that_mixture_meV_per_atom": 73}, "structure": {"cell": {"a": 4.353, "c": 10.227}, "sites": [["Ba", "2a", 0, 0, 0], ["Rh", "2a", 0, 0, 0.3495], ["Si", "2a", 0, 0, 0.6036], ["Si", "4b", 0, 0.5, 0.2456]], "relaxed_in": "r²SCAN", "before_relaxation": {"source": "a calculated one from the Alexandria database", "space_group": "I4mm", "cell": {"a": 4.383, "c": 10.207}, "sites": [["Ba", "2a", 0, 0, 0], ["Rh", "2a", 0, 0, 0.3503], ["Si", "2a", 0, 0, 0.6013], ["Si", "4b", 0, 0.5, 0.2454]]}}, "notes_on_the_results": {"notes": ["The relaxed crystal is itself among the listed phases, one built by analogy with a form of BaRhGe₃.", "No lower state came from starting with parallel or opposed spins."]}, "run_times": {"relaxation_and_ground_state": ["The learned potential PET-MAD, first guess at the structure, which DFT may not use (5 atoms): 9 s on 4 vCPUs (AMD EPYC).", "r²SCAN single point, 10 runs: from 7 s (5 atoms, 392 k-points, light settings) to 26 s (10 atoms, 216 k-points, spin-polarised, light settings) on 4 vCPUs (AMD EPYC), summing to 1.9 min.", "r²SCAN single point (10 atoms, 256 k-points, spin-polarised, light settings): 10 s on 16 vCPUs (AMD EPYC).", "r²SCAN relaxation, 2 runs (5 atoms, 5 steps): 12 s (400 k-points) and 24 s (864 k-points) on 4 vCPUs (AMD EPYC).", "r²SCAN single point with band energies (5 atoms, 512 k-points, bands at 199 k-points): 25 s on 4 vCPUs (AMD EPYC).", "Together these used 15 vCPU-minutes."]}}